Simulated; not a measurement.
{"formula": "Tl2BaBe2F8", "space_group": "R-3m", "property": "effective masses", "method": {"name": "r²SCAN+rVV10 without spin–orbit coupling or phonons, as the bare bands' conductivity masses, averaged over each edge's carriers at 300 K", "program": "The DFT code and BoltzTraP2 26.3.1"}, "notes": ["A carrier's mass is the harmonic mean over directions.", "The distance to the next band is the least at one k-point, among the states within 0.1 eV of the edge.", "Spin–orbit coupling on its heavy atoms can change the masses markedly.", "Values are capped at 50 mₑ. A heavier mass is only rough, and the interpolation's noise can make it far too light.", "Coordinates of k are in the reciprocal axes of the conventional cell.", "The remaining notes are on the crystal's structure and ground state.", "Without spin–orbit coupling, the gap in r²SCAN+rVV10 of a halide of Tl or Pb is typically about 10% too narrow.", "With spin–orbit coupling a gap in r²SCAN+rVV10 is usually too narrow, so it needn't be nearer the real one than the gap without."], "caution": "Some of these results are doubtful; see the notes after them.", "values": {"electron_mass_mₑ": 1.0, "electron_masses_by_direction_mₑ": {"in the ab plane": 0.67, "along c": "over 50"}, "electron_density_of_states_mass_mₑ": 3.9, "effective_density_of_conduction_states_at_300_K_per_cm3": 1.9e+20, "conduction_bottom_at": "near k = (0.33, 0.34, 0.19)", "distance_to_the_next_conduction_band_eV": 0.61, "hole_mass_mₑ": 4.2, "hole_masses_by_direction_mₑ": {"in the ab plane": 3.2, "along c": 11}, "hole_density_of_states_mass_mₑ": 17, "effective_density_of_valence_states_at_300_K_per_cm3": 1.8e+21, "valence_top_at": "near k = (0.13, 0.33, 0.87)", "distance_to_the_next_valence_band_eV": 0.01}, "structure": {"cell": {"a": 5.505, "c": 21.916}, "sites": [["Tl", "6c", 0, 0, 0.2036], ["Ba", "3a", 0, 0, 0], ["Be", "6c", 0, 0, 0.4019], ["F", "6c", 0, 0, 0.3309], ["F", "18h", 0.1531, 0.8469, 0.5747]], "relaxed_in": "r²SCAN+rVV10", "starting_structure": "a calculated one, made by putting other elements into a structure from the Materials Project or the Crystallography Open Database and relaxing it with the learned potential PET-OMat"}, "ground_state": {"method": "r²SCAN+rVV10", "program": "dft", "energy_above_hull_meV_per_atom": 6, "magnetic_order": "none"}, "notes_on_the_results": {"notes": ["Electrons, whose edge lies at a point near k = (0.33, 0.34, 0.19): 0.67 mₑ in the ab plane and 56 along c, with a harmonic mean of 1.01. Their density-of-states mass, with all bands and valleys, is 3.90 mₑ. At the edge's own wavevector, the next band lies 0.95 eV higher. Among the states within 0.1 eV of the edge, that vertical distance falls to about 0.61 eV.", "The remaining notes are on the crystal's structure and ground state.", "The crystal's strongest bonds, judged by their lengths, formed layers before its relaxation, and now form a three-dimensional network."], "on_the_method": {"known_error": "We have no test on bands as narrow as its holes', whose masses depend strongly on the functional, and whose real carriers often hop as small polarons."}}, "run_times": {"this_property": ["r²SCAN+rVV10 single point with band energies, 3 runs (13 atoms, 4×4×4 k-mesh): from 9 s (bands at 2 k-points) to 13 s (bands at 20 k-points) on 4 vCPUs (Intel Xeon), summing to 35 s.", "r²SCAN+rVV10 single point with band energies, 4 runs (13 atoms, 4×4×4 k-mesh): from 6 s (bands at 250 k-points) to 16 s (bands at 320 k-points) on 16 vCPUs, summing to 41 s.", "BoltzTraP2, band interpolation and Boltzmann transport (13 atoms, 3 bands, 526 irreducible k-points): 26 s on 4 vCPUs (AMD EPYC).", "Together these used 15 vCPU-minutes."]}}